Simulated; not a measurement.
{"formula": "LiMgRhH6", "space_group": "P-43m", "property": "spin–orbit splittings at the band edges", "method": {"name": "r²SCAN with spin–orbit coupling", "program": "dft", "known_error": "In our tests on 11 semiconductors with no atom heavier than tellurium, r²SCAN's split-off energies were typically 5% under the measured ones (in Carrier and Wei, arXiv:cond-mat/0403409), while its gaps are usually too narrow, and its spin splittings have had only one test against measurement (Sakano et al., arXiv:1205.3005)."}, "notes": ["The bands, and so the gap, were made self-consistent with spin–orbit coupling, with no atom moved.", "Coordinates of k are in the reciprocal axes of the conventional cell.", "The remaining notes are on the crystal's structure and ground state.", "The gap in r²SCAN is typically 20 to 30% too narrow, by our tests."], "values": {"r²SCAN_gap_without_the_coupling_eV": 3.23, "r²SCAN_gap_with_the_coupling_eV": 3.23, "valence_top_at": "near k = (0.4, 0.4, 0)", "conduction_bottom_at": "Γ", "valence_spin_splitting_meV": 1, "conduction_split_off_energy_eV": 0.0, "conduction_spin_splitting_meV": 0}, "structure": {"cell": {"a": 6.612}, "sites": [["Li", "1a", 0, 0, 0], ["Li", "3d", 0.5, 0, 0], ["Mg", "1b", 0.5, 0.5, 0.5], ["Mg", "3c", 0, 0.5, 0.5], ["Rh", "4e", 0.2581, 0.2581, 0.2581], ["H", "12i", 0.2512, 0.2512, 0.505], ["H", "12i", 0.2529, 0.2529, 0.0113]], "relaxed_in": "r²SCAN", "starting_structure": "a guess, made by putting other elements into another crystal's structure, and relaxing or resizing it with learned potentials"}, "ground_state": {"method": "r²SCAN", "program": "dft", "energy_above_hull_meV_per_atom": 0, "magnetic_order": "none"}, "notes_on_the_results": {"notes": ["Without the coupling, the conduction edge at Γ is a threefold level. The coupling splits it by under 3.0 meV.", "Without the coupling, the valence edge isn't a threefold level that lies clear of the other bands, so it gets no split-off energy.", "Spins at the valence edge: the band's two branches lie within 1 meV of each other. The edge lies 0.140 Å⁻¹ from M, where time reversal makes them meet, and 95 meV higher than the band there. That is more than the splitting, so the edge has been moved by something else, and no linear coefficient describes it. Close to M the band's branches part by 2αk, with α of 0.26 eV Å across [0 0 1] and next to nothing along it, which doesn't count as the edge's.", "Spins at the conduction edge: the band's two branches lie within 1 meV of each other. At Γ the level is fourfold, or nearly, so no one linear coefficient describes it."]}, "run_times": {"this_property": ["r²SCAN+SOC single point with band energies (36 atoms, 32 k-points, with a search for the band edges over many further k-points): 24 s on 16 vCPUs (AMD EPYC)."]}}